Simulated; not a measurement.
{"formula": "Sr2PdAuP2", "space_group": "P-6m2", "property": "electric field gradients and quadrupole couplings", "method": {"name": "r²SCAN", "program": "dft", "known_error": "These runs use's own PAW data, which differ from the ground state's."}, "notes": ["The gradients are for atoms at rest. Vzz is the tensor's principal value of largest size. A coupling is the size of eQVzz/h, for the isotope's tabulated quadrupole moment Q (Stone, IAEA, INDC(NDS)-0833, 2021). A site's number counts its element's sites in the structure's order.", "Spin–orbit coupling is left out, which can move the gradients at and beside Au. In our tests it moved some heavy elements' by next to nothing, and Bi's in Bi₂Se₃ by over half."], "caution": "Some of these results are doubtful; see the notes after them.", "values": {"sites": {"Sr": {"Vzz_1e21_V_per_m2": -2.02, "asymmetry": 0.0, "isotope": "87Sr", "quadrupole_coupling_size_MHz": 14.9, "highest_NQR_line_MHz": 2.49}, "Pd": {"Vzz_1e21_V_per_m2": null}, "Au": {"Vzz_1e21_V_per_m2": 48.3, "asymmetry": 0.0, "Vzz_axis": "along c", "isotope": "197Au", "quadrupole_coupling_size_MHz": 639, "highest_NQR_line_MHz": 319}, "P1": {"Vzz_1e21_V_per_m2": -6.79, "asymmetry": 0.0}, "P2": {"Vzz_1e21_V_per_m2": -4.78, "asymmetry": 0.0}}}, "structure": {"cell": {"a": 4.228, "c": 8.753}, "sites": [["Sr", "2g", 0, 0, 0.2416], ["Pd", "1c", "1/3", "2/3", 0], ["Au", "1f", "2/3", "1/3", 0.5], ["P", "1d", "1/3", "2/3", 0.5], ["P", "1e", "2/3", "1/3", 0]], "relaxed_in": "r²SCAN", "starting_structure": "a calculated one from the Open Quantum Materials Database"}, "ground_state": {"method": "r²SCAN", "program": "dft", "energy_above_hull_meV_per_atom": 0, "magnetic_order": "none"}, "notes_on_the_results": {"notes": ["In 10²¹ V/m², Vzz comes out as +9.92 (asymmetry 0.00) at Pd. That isn't given as a value, since it's what is left of large parts that cancel, on which our codes have disagreed.", "By Löwdin's projections in the DFT code, Au's d orbitals hold 9.58 electrons, and dxy + dx²−y² − (dxz + dyz)/2 − dz² is −0.07, with z along the axis of Vzz. These counts move charge from anions to cations, so they compare only between sites with like neighbours, and to about 0.03 electron. A positive imbalance makes Vzz more positive, but uneven p orbitals, which aren't counted, often outweigh it.", "The gradient at Au is less sure than the known error says. Those of linear gold(I) were 11 to 38% too small, and those of square-planar gold(III) up to 1.9 mm/s off, most of all where the measured one is near zero.", "At Sr, P1 and P2, a coarser mesh of k-points may change the gradient by up to a quarter, or by 0.04 × 10²¹ V/m² where it is small."]}, "run_times": {"this_property": ["r²SCAN single point with electric field gradients (6 atoms, 3,610 k-points): 2.7 min on 4 vCPUs (Intel Xeon).", "r²SCAN single point with electric field gradients on a coarser k-mesh as a check (6 atoms, 1,800 k-points): 62 s on 4 vCPUs (Intel Xeon).", "r²SCAN single point (6 atoms, 864 k-points): 18 s on 4 vCPUs (AMD EPYC).", "Together these used 16 vCPU-minutes."]}}